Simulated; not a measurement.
{"formula": "SrS", "space_group": "Fm-3m", "property": "an insulator's onset of absorption, refractive index and limiting solar efficiency", "method": {"name": "an absorption spectrum, starting from the crystal as relaxed in r²SCAN+rVV10", "program": "dft", "settings": {"gap": "own", "wavelength": 589, "thickness": 500}, "run_in": "r²SCAN+rVV10", "by_quantity": ["optical gap: r²SCAN+rVV10 with independent particles and r²SCAN+rVV10's gap, where absorption reaches 1 per μm; by direct transitions alone, 0.48 eV above the indirect gap", "birefringence: r²SCAN+rVV10 with independent particles and r²SCAN+rVV10's gap, at 589 nm; in size", "birefringence: r²SCAN+rVV10 with independent particles and r²SCAN+rVV10's gap, at long wavelengths; in size", "electronic permittivity: r²SCAN+rVV10 with independent particles and r²SCAN+rVV10's gap", "refractive index: r²SCAN+rVV10 with independent particles and r²SCAN+rVV10's gap, at 589 nm", "refractive index: r²SCAN+rVV10 with independent particles and r²SCAN+rVV10's gap, at long wavelengths"], "in_general": "Direct transitions are summed as independent particles, usually on r²SCAN's bands, and all are moved by one shift, to the chosen method's least direct gap. Excitons, local fields, phonons and spin–orbit coupling are left out. Abbe numbers are typically a quarter too high, and absorption near the edge is often only half the measured. The DFT code gives the shifted dielectric function and the gap's transitions, from few k-points, since it interpolates by k·p theory. Our own scripts work out the absorption, indices, Kane energy and a film's limiting efficiency under NREL's ASTM G173 spectrum."}, "values": {"photon_energy_at_which_absorption_reaches_1_per_μm_in_eV": "3.33 (by direct transitions alone, 0.48 eV above the indirect gap)", "height_of_the_onset_of_absorption_above_the_band_gap_in_eV": 0.48, "Kane_energy_of_the_transition_across_the_least_direct_gap_in_eV": 3.93, "spread_of_the_onset_of_absorption_between_polarisations_in_eV": 0, "absorption_coefficient_at_589_nm_in_per_μm": 0, "limiting_solar_efficiency_of_a_film_500_nm_thick_in_%": 1.8, "refractive_index_at_589_nm": 2.25, "refractive_index_at_589_nm_if_that_lies_below_the_direct_gap": 2.25, "long-wave_refractive_index_by_independent_particles": 2.14, "electronic_permittivity_by_independent_particles": 4.59, "birefringence_at_589_nm": 0, "birefringence_at_589_nm_if_that_lies_below_the_direct_gap": 0, "long-wave_birefringence_by_independent_particles": 0, "Abbe_number": 13.2}, "structure": {"cell": {"a": 6.017}, "sites": [["Sr", "4a", 0, 0, 0], ["S", "4b", 0.5, 0.5, 0.5]], "relaxed_in": "r²SCAN+rVV10", "starting_structure": "a measured one from the Crystallography Open Database"}, "notes_on_the_results": {"notes": ["Optical spectrum by independent particles, in the DFT code with r²SCAN+rVV10, without excitons, local fields, phonons or spin–orbit coupling. The least direct gap is the same as in r²SCAN+rVV10, 3.33 eV. The band gap in r²SCAN+rVV10 is 2.85 eV, and without phonons nothing is absorbed between the two.", "The transition across r²SCAN+rVV10's least direct gap, at X, is allowed: its Kane energy 2|p|²/m is 3.93 eV, as a mean over polarisations. That is summed over the 2 transitions within about 0.03 eV of the lowest.", "Averaged over polarisations, absorption reaches 1 per μm (10⁴ cm⁻¹) at 3.33 eV, which is 0.48 eV above the band gap of 2.85 eV, and 10 per μm at 3.52 eV. At 589 nm (2.10 eV) there is none.", "Up to 10 eV, the mean ε₂ has peaks of 6.5 at 6.7 eV, 6.9 at 7.5 eV and 6.0 at 8.3 eV.", "With the ions held, the mean permittivity is 4.59 in the static limit, for a long-wave index of 2.14. At 589 nm the refractive index is 2.25. The index rises by 0.0952 from 656 to 486 nm, for an Abbe number of 13.2.", "Sunlight (AM1.5G) offers 2.8 mA/cm² above the band gap of 2.85 eV, of which a film 500 nm thick on a mirror, with no reflection at its front, absorbs 0.8 by direct transitions. With only the radiative loss of a perfect absorber with that gap, the film's efficiency would be 1.8%."]}, "run_times": {"this_calculation": ["r²SCAN+rVV10 single point with independent-particle optics, 2 runs (2 atoms, 7×7×7 k-mesh): 8 s (1 k-point for the optics, 11 empty bands) and 12 s (16 empty bands) on 4 vCPUs (Intel Xeon)."]}}